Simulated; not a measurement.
{"formula": "Fe2Mo3O12", "space_group": "P-1", "property": "relaxed structure and formation energy", "method": {"name": "r²SCAN+U (U = 2.5 eV on Fe and 2.7 eV on Mo)", "program": "dft", "known_error": "On oxides and halides with a U in our tests, it missed measured formation enthalpies by 0.03 eV per atom and volumes by 1% on average. Its competing phases and elements may have used any of our builds. Put on one zero, their energies agreed within 0.13 meV per atom in nine of ten, but about one magnetic run in fifty ended in another state."}, "notes": ["The hull is built from a list of measured and predicted phases of these elements, in the same method. Most of those were relaxed by a learned potential and then loosely by DFT, which in a few left the potential's cell as it was.", "The energies of the metals with a U, and of O₂, F₂ and Cl₂, each have a shift that is fitted to measured formation enthalpies.", "A label such as Fe1 counts that element's sites, in the structure's order.", "The formation energy is relative to Fe's fitted energy, Mo's fitted energy and O₂'s fitted energy.", "Its gap is called direct or indirect in the zone of the magnetic cell, which is twice as large as the crystal's primitive cell and folds its bands.", "In our tests on oxides, the gap in r²SCAN with a U missed measured ones by 0.5 eV on average, and was about as often too wide as too narrow.", "r²SCAN+U can choose the wrong magnetic order, or give one to a crystal that really has none."], "caution": "Some of these results are doubtful; see the notes after them.", "values": {"formation_energy_eV_per_atom": -1.829, "energy_above_hull_meV_per_atom": 25, "band_gap_eV": 2.68, "gap_is_direct": false, "least_direct_gap_eV": 2.69, "density_g_per_cm3": 3.9, "volume_Å3_per_atom": 14.82, "magnetic_order": "antiferromagnetic", "kind_of_order_is_decided_in_this_method": true, "net_moment_μB_per_formula_unit": 0.0, "dimensions_of_bonding": 3, "is_polar": false, "nearest_neighbours_Å": {"Mo–O": 1.67, "Fe–O": 1.93}, "neighbours": {"Fe1 and Fe2": "6 O at 1.93 to 2.07 Å [FeO₆ octahedron, angles 78 to 103°]", "Mo1 and Mo3": "4 O at 1.67 to 1.86 Å [MoO₄, with angles of 104 to 130°]", "Mo2": "5 O (4 at 1.76 to 1.81 and 1 at 2.45 Å) [1 more O at 2.91 Å]", "O1, O3, O4, O6, O7, O9, O11 and O12": "1 Mo at 1.76 to 1.82 Å and 1 Fe at 1.93 to 2.05 Å (Mo–O–Fe 125 to 170°)", "O2 and O10": "1 Mo at 1.85 to 1.86 Å and 2 Fe at 2.03 to 2.07 Å", "O5": "1 Mo at 1.67 Å", "O8": "2 Mo at 1.72 and 2.45 Å (139° apart)"}, "shortest_distances_of_other_pairs_Å": {"Fe–Fe": 3.17, "Fe–Mo": 3.34, "Mo–Mo": 3.8}, "lowest_mixture_of_other_formulas": [{"formula": "MoO3", "space_group": "P2_1/c", "share_of_atoms": 0.706, "formation_energy_eV_per_atom": -1.901, "structure_is_from": "the Materials Project"}, {"formula": "Fe2O3", "space_group": "R-3c", "share_of_atoms": 0.294, "formation_energy_eV_per_atom": -1.703, "structure_is_from": "the Materials Project"}], "energy_above_that_mixture_meV_per_atom": 14}, "measured": ["Measured on Fe2(MoO4)3 (P21/c): formation enthalpy -702 kcal/mol (298 K).", "Measured on Fe2(MoO4)3 (P21/c): formation enthalpy -2937 kJ/mol."], "structure": {"cell": {"a": 6.719, "b": 8.55, "c": 10.334, "alpha": 106.74, "beta": 101.34, "gamma": 110.22}, "sites": [["Fe", "2i", 0.0444, 0.1982, 0.007], ["Fe", "2i", 0.3577, 0.9402, 0.5971], ["Mo", "2i", 0.1685, 0.1189, 0.3324], ["Mo", "2i", 0.1846, 0.6616, 0.2543], ["Mo", "2i", 0.3992, 0.7505, 0.8677], ["O", "2i", 0.0318, 0.7641, 0.1713], ["O", "2i", 0.0754, 0.0642, 0.1379], ["O", "2i", 0.0847, 0.9445, 0.6282], ["O", "2i", 0.1423, 0.4436, 0.143], ["O", "2i", 0.2894, 0.3451, 0.4049], ["O", "2i", 0.2016, 0.7, 0.4348], ["O", "2i", 0.2684, 0.8562, 0.9745], ["O", "2i", 0.2036, 0.5302, 0.7765], ["O", "2i", 0.3595, 0.2472, 0.0238], ["O", "2i", 0.3422, 0.0397, 0.4371], ["O", "2i", 0.4626, 0.8466, 0.7365], ["O", "2i", 0.461, 0.7977, 0.2705]], "relaxed_in": "r²SCAN+U (U = 2.5 eV on Fe and 2.7 eV on Mo)", "before_relaxation": {"source": "a calculated one from the Materials Project", "space_group": "P-1", "cell": {"a": 6.934, "b": 8.663, "c": 10.377, "alpha": 108.5, "beta": 103.48, "gamma": 103.76}, "sites": [["Fe", "2i", 0.0457, 0.2028, 0.0129], ["Fe", "2i", 0.376, 0.9577, 0.609], ["Mo", "2i", 0.1206, 0.103, 0.3375], ["Mo", "2i", 0.2118, 0.667, 0.2596], ["Mo", "2i", 0.4049, 0.7436, 0.8678], ["O", "2i", 0.0235, 0.7371, 0.1597], ["O", "2i", 0.0719, 0.0585, 0.1429], ["O", "2i", 0.1176, 0.9963, 0.6365], ["O", "2i", 0.1609, 0.4399, 0.1689], ["O", "2i", 0.1793, 0.3211, 0.419], ["O", "2i", 0.2213, 0.725, 0.4441], ["O", "2i", 0.2383, 0.8089, 0.9709], ["O", "2i", 0.2857, 0.5261, 0.7593], ["O", "2i", 0.3341, 0.2183, 0.0143], ["O", "2i", 0.342, 0.043, 0.429], ["O", "2i", 0.4307, 0.8651, 0.7531], ["O", "2i", 0.4657, 0.7856, 0.2658]]}}, "notes_on_the_results": {"notes": ["DFT reaches this structure both by itself and after a learned potential has taken the relaxation's first steps. No distortion of lower symmetry was looked for, except any that an order of spins or orbitals brings, so the crystal may be unstable against one.", "The crystal's relaxation moved far from the starting structure.", "Through its 6 O, each Fe shares an edge with 1 Fe, and corners with 6 Mo. Through its 4 O, Mo1 shares corners with 5 Fe. Through its 5 O, Mo2 shares corners with 4 Fe and 1 Mo (Mo–O–Mo 139°). Through its 4 O, Mo3 shares corners with 3 Fe and 1 Mo (Mo–O–Mo 139°).", "The crystal lies 25 meV per atom above another structure of this formula, one from the Materials Project in space group Pbcn. That structure has a formation energy of −1.854 eV per atom and 16.6 Å³ per atom, and is listed with 68 atoms in its primitive cell. On its own mesh of k-points, that structure's gap is 3.0 eV in r²SCAN+U (a full calculation may find another magnetic order, and a gap that differs by about 1 eV). The Materials Project or the COD lists a sample in that space group.", "The MoO₃ in the mixture lies 29 meV per atom below a measured form, which is in space group Pnma (COD 9014987).", "Occupations of the d shells' natural orbitals, out of 1 for each spin, with U = 2.5 eV on Fe and 2.7 eV on Mo: Fe1, majority 0.99 × 4, 0.98 and minority 0.23 × 2, 0.10 × 2, 0.08; Fe2, majority 0.99 × 4, 0.98 and minority 0.24, 0.23, 0.10 × 2, 0.08; Mo1, majority 0.42, 0.40, 0.39, 0.38, 0.37 and minority 0.42, 0.40 × 2, 0.37, 0.36; Mo2, majority 0.41, 0.40, 0.39, 0.38 × 2 and minority 0.41, 0.40, 0.39, 0.37, 0.36. Other sites are left out."]}, "run_times": {"relaxation_and_ground_state": ["The learned potential PET-OMat, first guess at the structure, which DFT may not use (34 atoms): 18 s on 4 vCPUs (AMD EPYC).", "r²SCAN+U single point, 54 runs: from 5 s (34 atoms, 18 k-points, light settings) to 2.8 min (68 atoms, 48 k-points, spin-polarised) on 16 vCPUs, summing to 29 min.", "r²SCAN+U relaxation, 5 runs (34 atoms, spin-polarised): from 11 s (24 k-points, 2 steps) to 62 s (24 k-points, 7 steps) on 16 vCPUs, summing to 2.8 min.", "r²SCAN+U single point with band energies, 2 runs (68 atoms, 48 k-points, spin-polarised): 2.7 min (bands at 46 k-points) and 12 min (bands at 77 k-points) on 16 vCPUs.", "Together these used 12 vCPU-hours."]}}